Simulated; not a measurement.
{"property": "capture of carriers at a defect's level", "host": "β-Ga₂O₃", "formula": "Ga2O3", "space_group": "C2/m", "defect": "S on a site of O next to an interstitial H", "symbol": "S_O–H_i", "level": "(+2/+1)", "lies_on": "site 1 of O's 3 kinds (3 Ga at a mean 1.91 Å in the crystal)", "series": ["Capture at the levels of S_O–H_i in β-Ga₂O₃", "Capture at the (+2/+1) level of S_O in β-Ga₂O₃, alone and with a neighbouring defect", "Capture at the (+2/+1) level of H_i in β-Ga₂O₃, alone and with a neighbouring defect"], "method": "Every value is calculated by DFT, and not measured, in our plane-wave PAW DFT code. Each is under its method's name: the screened hybrid HSE06; DD-r²SCAN, which is r²SCAN with a share of 1/ε∞ = 0.265 of unscreened exact exchange; the middle-range hybrid HISS; or plain r²SCAN, whose gap is too narrow. The cell has 170 sites, on r²SCAN's lattice, with one mean-value k-point and smooth cutoffs centred on 510 eV (HSE06 and HISS) and 540 eV (DD-r²SCAN and r²SCAN). Each charge's start came from a search of many sites, shapes and spins in r²SCAN and HSE06, on an earlier build. HSE06 relaxed those starts. To find two states that a downhill path joins, one charge's structure is then given the other charge and relaxed. Each method relaxed both states at those spins, and followed each along the line through the minima, with closed shells kept unpolarised. Lower electronic states were searched for at both minima's structures, and not at the other points. The points take a looser SCF tolerance than the default, which moved a test's energy by under 0.2 meV. Where the carrier leaves its orbital on the defect, the difference of the two curves is extended as a straight line. Levels have Kumagai and Oba's correction (Phys. Rev. B 89, 195205), and count from that method's own band edges. The ions beyond the cell are added, as a second vibration that a point charge displaces, to the relaxation energies, Huang–Rhys factors, light, barriers and cross-sections. Cross-sections follow Alkauskas, Yan and Van de Walle (Phys. Rev. B 90, 075202), on each method's anharmonic curves. All take HSE06's electron–phonon coupling with the bands within 26 meV of the edge, uncorrected for the cell's charge, and a point charge's Sommerfeld factor at HSE06's harmonic mean mass. That analysis is by our own code. There is no spin–orbit coupling, dispersion term, vibrational entropy or narrowing of the gap by vibrations.", "lab_check": {"result": "This kind missed most of the marks that were set before it was compared with measurements. Only its levels passed. The figures are HSE06's, mostly for Si, Ge and GaN, and no gate oxide or silicon nitride was checked.", "levels": "Passed in HSE06 and DD-r²SCAN, and missed in the other two. 55 of 57 were found, and missed by 0.13 eV on average (10% of the gap), and by up to 0.67. DD-r²SCAN's missed by 0.13, HISS's by 0.18 and r²SCAN's by 0.28. Differences within a host missed by 0.14 eV, which is 90% of their mean size, though those over 0.2 eV had the right sign in 93% of pairs. The only three in oxides (Ga₂O₃ and ZnO) were all about 0.4 eV too shallow (34 to 71% of their depth). HSE06's gaps of GaN and AlN are 8% too narrow, and the other hybrids' 5 to 16% too wide. Oxides' gaps may be further off.", "relaxation_energies": "Missed. 20 were too large by 0.17 eV on average (53% of the measured mean), as an offset and not a factor, and the other hybrids' were larger still. In GaN about 0.07 eV of that comes from how the measured ones are defined. Changes within a host were good to 28%, and those over 0.1 eV had the right sign in 96% of pairs. Ten phonon energies were 37% too low, largely as they leave out the ions beyond the cell.", "light": "Missed. All 16 energies were too low, by 0.45 eV on average (17%; DD-r²SCAN's missed by 12% and HISS's by 11%) and by up to 1.3 in ZnO, though changes over 0.2 eV within a host all had the right sign. Ten widths in GaN were within 11% on average, but their order was unreliable.", "cross_sections": "Missed badly. 30 of 44 got a value. The 16 that release under three times their relaxation energy were off by a median factor of 10, and by up to 10⁵. The other 14 were off by a median factor of about 6,000, and by up to 10¹⁰ or more, nearly all too low, as were all 7 at attractive centres.", "barriers": "Missed. The cross-sections' own had a value for only 11, which missed by 0.02 eV on average, or as much as their size. Of the 16 classical barriers on the curves, 8 were under 0.1 eV, and the rest were 0.12 to 2.3 eV. So a high barrier or a small cross-section here doesn't show that the real capture is slow."}, "known_error": "A random sample, of 69 levels of 25 defects, was repeated in HSE06 in a cell about twice as large, at one k-point. In gaps over 2 eV the levels moved by 0.3% of the gap on average, the relaxation energies by 1.5% of their mean and the barriers by 5% of theirs. In narrower gaps those were 1.3%, 7% and 27%, the last mostly in a few cases. Cross-sections typically moved under twofold, but at worst by over 10⁵ (in Ge). By the later, fuller set of those repeats, about one in nine distances between the minima, and one in seven Huang–Rhys factors, moved by 10% or more. Searching 26 crossings in all coordinates changed their barriers by about 20% of their mean, and lowered 5 by over 0.1 eV. In a small cell, VASP's HSE06 repeated 172 sums of the two relaxation energies to 0.3% of their mean in the wider gaps, and to 0.5% in the narrower. In one more it ended in another electronic state, and was 55% higher. A barrier that rests on an extended curve is rough. Searching 61 defects again, with three times the random moves, found a lower state at 7 of their 183 stable charges (4%).", "definitions": "Q is the mass-weighted distance along the straight line from the higher charge's minimum (x = 0) to the lower's (x = 1). A charge's relaxation energy is its energy at the other's structure above its own minimum. Its phonon energy is from the cell's curvature along Q about that minimum, and its Huang–Rhys factor counts the phonons in its relaxation. A barrier on the curves is the least classical energy at which the two states meet, with the carrier at its band's edge. Tunnelling or a crossing off the line can make a real activation energy far lower, and a repulsive centre's field adds to it. Marcus's is (released − λ)²/4λ, for the mean relaxation energy λ, where the two are within twofold. A capture is inverted if it releases more than the final charge's relaxation energy. Light's energies are vertical ones, between the level and that band's edge. They're given where they lie in the gap and both charges keep the carrier on the defect, and don't show that it glows. A width is at half height, for a Gaussian. It takes one vibration along the line for all those in the cell, and so is narrower than they would give wherever soft and stiff ones both take part. A cross-section is for direct capture by many phonons alone, into one final structure, and is the coefficient over √(3kT/m), with the density-of-states mass. It leaves out capture through excited or hydrogen-like states, other vibrations, Auger capture and light, so a real one can be far larger. The carrier is taken to be in its band, though many oxides trap holes by themselves. A host's atom between the sites, with an empty site beside it, has sometimes just swung aside by about 1 Å, with its bonds whole. A small v is a vacancy.", "notes_with_values_in_HSE06_unless_they_name_another_method": ["In this host HSE06 traps a hole with no defect, about 0.24 eV from its band's edge. So a defect binds one only by as much as its level is deeper than that.", "Some of these results are doubtful; see the notes after them."], "band_gap_eV": {"HSE06": 4.21, "DD-r²SCAN": 5.54, "HISS": 5.39, "r²SCAN": 3.02}, "level_above_valence_band_eV": {"HSE06": 0.75, "DD-r²SCAN": 1.42, "HISS": 1.31, "r²SCAN": 0.08}, "distance_between_the_minima_u½Å": {"HSE06": 2.58, "DD-r²SCAN": 2.94, "HISS": 2.99, "r²SCAN": 2.39}, "longest_move_of_an_atom_Å": {"HSE06": 0.21, "DD-r²SCAN": 0.24, "HISS": 0.24, "r²SCAN": 0.18}, "part_of_each_relaxation_energy_from_ions_beyond_the_cell_eV": 0.3, "states": [{"charge": 2, "net_spin_μB": 1, "structure_in_HSE06": "One H lies between the sites, with 1 O at 0.97 Å. One S lies 0.47 Å from a 3-fold site of O, with 3 Ga at 2.23 to 2.48 Å and 3 O at 2.54 to 2.84 Å. Those two atoms are 3.36 Å apart.", "relaxation_is_a_rough_one_from_an_extended_curve_in": "r²SCAN", "relaxation_energy_eV": {"HSE06": 0.9, "DD-r²SCAN": 1.02, "HISS": 1.08, "r²SCAN": 0.73}, "phonon_energy_meV": {"HSE06": 29, "DD-r²SCAN": 27, "HISS": 27, "r²SCAN": 25}, "Huang_Rhys_factor": {"HSE06": 25.0, "DD-r²SCAN": 31.0, "HISS": 32.0, "r²SCAN": 21.0}}, {"charge": 1, "net_spin_μB": 0, "structure_in_HSE06": "One H lies between the sites, with 1 O at 0.97 Å. One S lies 0.41 Å from a 3-fold site of O, with 3 Ga at 2.19 to 2.29 Å and 1 O at 2.80 Å. Those two atoms are 3.46 Å apart.", "relaxation_energy_eV": {"HSE06": 1.2, "DD-r²SCAN": 1.13, "HISS": 1.17, "r²SCAN": 0.87}, "phonon_energy_meV": {"HSE06": 34, "DD-r²SCAN": 29, "HISS": 29, "r²SCAN": 29}, "Huang_Rhys_factor": {"HSE06": 30.0, "DD-r²SCAN": 32.0, "HISS": 34.0, "r²SCAN": 23.0}}], "electron_capture": {"reaction": "S_O–H_i(+2) + e⁻ → S_O–H_i(+1)", "centre": "attractive", "energy_released_eV": {"HSE06": 3.46, "DD-r²SCAN": 4.12, "HISS": 4.09, "r²SCAN": 2.94}, "barrier_rests_on_an_extended_curve_in": "HSE06", "Marcus's_barrier_eV": {"HSE06": 1.38, "DD-r²SCAN": 2.16, "HISS": 1.95, "r²SCAN": 1.45}, "emitted_light_eV": {"HSE06": 2.26, "DD-r²SCAN": 2.99, "HISS": 2.91, "r²SCAN": 2.08}, "its_width_at_0_K_eV": {"HSE06": 0.57, "DD-r²SCAN": 0.51, "HISS": 0.52, "r²SCAN": 0.48}, "absorbed_light_that_frees_the_carrier_eV": {"DD-r²SCAN": 5.13, "HISS": 5.16}, "doubts_on_the_cross_section": "An attractive centre often captures much faster through its hydrogen-like states.", "direct_multiphonon_cross_section_at_300_K_cm²": {"HSE06": 2.7e-24, "HISS": "under 1e-24", "r²SCAN": "under 1e-24"}, "in_HSE06": {"coupling_eV_per_u½Å": 0.0038, "coupling_taken_at": "S_O–H_i(+1)", "Sommerfeld_factor_at_300_K": 15.0, "coefficient_at_300_K_cm³_per_s": 6.1e-17, "cross_section_cm²": {"150 K": "under 1e-24", "450 K": 1.1e-22}, "its_activation_energy_near_300_K_eV": 0.22}}, "hole_capture": {"reaction": "S_O–H_i(+1) + h⁺ → S_O–H_i(+2)", "centre": "repulsive", "energy_released_eV": {"HSE06": 0.75, "DD-r²SCAN": 1.42, "HISS": 1.31, "r²SCAN": 0.08}, "barrier_rests_on_an_extended_curve_in": "r²SCAN", "barrier_on_the_curves_eV": {"HSE06": 0.01, "DD-r²SCAN": 0.05, "HISS": 0.01}, "Marcus's_barrier_eV": {"HSE06": 0.02, "DD-r²SCAN": 0.03, "HISS": 0.01, "r²SCAN": 0.16}, "emitted_light_eV": {"DD-r²SCAN": 0.41, "HISS": 0.23}, "absorbed_light_that_frees_the_carrier_eV": {"HSE06": 1.95, "DD-r²SCAN": 2.55, "HISS": 2.48, "r²SCAN": 0.94}, "doubts_on_the_cross_section": "A point charge overstates the repulsion of so heavy or weakly screened a carrier.", "direct_multiphonon_cross_section_at_300_K_cm²": {"HSE06": 7e-20, "HISS": 8.4e-20, "r²SCAN": 1.8e-22}, "its_range_among_the_hybrids_in_decades": 0.1, "in_HSE06": {"coupling_eV_per_u½Å": 0.014, "coupling_taken_at": "S_O–H_i(+2)", "Sommerfeld_factor_at_300_K": 1.4e-05, "coefficient_at_300_K_cm³_per_s": 4.3e-13, "cross_section_cm²": {"150 K": 2.7e-21, "450 K": 3.1e-19}, "its_activation_energy_near_300_K_eV": 0.1}}, "agreement_between_methods": {"the_level_lies": {"in the gap's lower half": "HSE06, DD-r²SCAN, HISS and r²SCAN"}, "the_lower_barrier_on_the_curves_is": {"the hole's": "HSE06, DD-r²SCAN, HISS and r²SCAN"}, "the_electron's_capture_is": {"inverted": "HSE06, DD-r²SCAN, HISS and r²SCAN"}, "the_hole's_capture_is": {"not inverted": "HSE06 and r²SCAN", "inverted": "DD-r²SCAN and HISS"}, "range_of_λ_among_the_hybrids_as_percent_of_its_mean": 7}, "atoms_in_HSE06": {"orbital_that_takes_the_carrier": "By Löwdin's projections at x = 0.5 and one k-point, which can make like atoms differ, it has 52% on S1 (mostly p) and 19% on O4 (mostly p), and 3% on the half of the atoms that is furthest from the defect.", "bonds_and_near_distances_that_change_most_Å_from_+2_to_+1": ["S1–O4 2.54 → 2.84", "Ga6–S1 2.481 → 2.292", "O4–Ga7 2.064 → 1.912", "O7–Ga6 2.105 → 2.179", "Ga6–O6 1.982 → 2.045", "O6–Ga9 2.077 → 2.015", "Ga8–O4 2.014 → 1.959"], "columns": "atom | place at x = 0, in Å from the defect's middle | move to x = 1, in Å | moments at x = 0 and 1, in μB | Bader charges likewise", "nearest_atoms": ["H1 | -0.29 -1.65 0.06 | -0.02 0.01 0.02 | 0.00 0.00 | 0.60 0.60", "S1 | 0.29 1.65 -0.06 | -0.01 0.10 -0.12 | 0.52 0.00 | -0.64 -0.99", "O1 | 0.64 -1.42 -0.14 | -0.02 0.01 0.02 | 0.00 0.00 | -1.30 -1.30", "O2 | -1.67 -2.69 0.90 | -0.02 -0.03 0.01 | 0.00 0.00 | -1.35 -1.35", "Ga1 | 1.30 1.78 1.92 | -0.05 0.01 -0.14 | 0.01 0.00 | 1.88 1.85", "Ga2 | 1.26 -1.28 1.67 | -0.01 0.01 0.01 | 0.00 0.00 | 1.99 1.98", "Ga3 | 1.09 0.21 -1.67 | 0.01 0.06 0.00 | 0.01 0.00 | 1.96 1.94", "Ga4 | 1.08 -2.91 -1.51 | -0.01 0.02 0.01 | 0.00 0.00 | 2.06 2.05", "Ga5 | -2.26 -2.79 -0.86 | -0.01 0.00 0.00 | 0.00 0.00 | 1.97 1.96", "Ga6 | 1.03 3.46 -1.59 | 0.03 -0.02 0.07 | 0.03 0.00 | 1.98 1.95", "O3 | -0.84 -2.77 -2.09 | 0.00 -0.01 0.01 | 0.00 0.00 | -1.35 -1.35", "O4 | -1.66 0.33 0.89 | -0.15 -0.11 0.09 | 0.25 0.00 | -1.21 -1.34", "Ga7 | -2.07 -1.24 2.16 | -0.05 -0.01 -0.01 | 0.01 0.00 | 2.05 2.05", "O5 | -1.77 3.32 0.97 | -0.04 0.00 0.01 | 0.02 0.00 | -1.33 -1.33", "O6 | -0.86 3.34 -2.17 | -0.01 0.03 -0.04 | 0.00 0.00 | -1.34 -1.34", "O7 | 1.19 1.79 -2.86 | 0.01 -0.01 -0.07 | 0.02 0.00 | -1.34 -1.35", "Ga8 | -2.10 1.83 2.16 | 0.01 -0.05 -0.03 | 0.00 0.00 | 2.06 2.05", "Ga9 | -0.71 4.86 -3.58 | 0.01 -0.01 0.01 | 0.00 0.00 | 2.05 2.05"]}, "curves_in_HSE06": {"columns": "x | Q in u½Å | the cell's energy in eV above its own minimum, of S_O–H_i(+2) | of S_O–H_i(+1). Brackets mark a point that the curve leaves out, as one charge's electrons are changing their state there or before it, and a dash one that wasn't obtained.", "points": ["-1.90 | -4.91 | 2.583 | (6.218)", "-1.41 | -3.64 | 1.406 | (4.798)", "-0.94 | -2.42 | 0.609 | 3.257", "-0.47 | -1.20 | 0.147 | 1.907", "0.00 | 0.00 | 0.000 | 0.903", "0.25 | 0.65 | 0.041 | 0.513", "0.50 | 1.29 | 0.160 | 0.230", "0.75 | 1.94 | 0.352 | 0.058", "1.00 | 2.58 | 0.606 | 0.000", "1.39 | 3.59 | (1.094) | 0.146", "1.78 | 4.61 | (1.679) | 0.611", "2.18 | 5.62 | – | 1.414", "2.57 | 6.64 | – | 2.618"]}, "host_crystal": {"primitive_cell_Å": ["0.0000 3.0398 0.0000", "-1.3888 0.0000 5.6410", "6.1283 -1.5199 0.0022"], "supercell_matrix": [[-2, -2, -1], [-4, 1, 0], [1, -1, -2]], "nearest_image_Å": 12.6, "means_over_directions_in_r²SCAN": {"optical_permittivity": 3.78, "static_permittivity": 11.0, "mean_longitudinal_optical_phonon_meV": 80}, "masses_of_one_band_and_valley_in_HSE06": {"electron": {"density_of_states": 0.27, "harmonic_mean": 0.27}, "hole": {"density_of_states": 3.7, "harmonic_mean": 3.6}}}, "notes_on_the_results": {"notes_with_values_in_HSE06_unless_they_name_another_method": ["S_O–H_i(+2) is never the lowest charge (a negative U), by at least 0.56 eV: +3 and +1 are equal at 1.30 eV from the valence band's edge.", "In the search for starts this pair at +2 lay above its separated parts at every Fermi level, so there it isn't bound, and would last only while they can't move.", "In DD-r²SCAN an atom ended over 0.25 Å from its start, so the values are for another structure than HSE06's."]}, "run_times": ["HSE06 relaxation and search for lower electronic states in our DFT code, 3 runs (171 atoms): 23 to 26 s each on one H100.", "HSE06 in our DFT code: both charges' relaxations, the points of both curves, and the searches for lower electronic states (171 atoms): 214 s on one H100.", "HSE06 relaxation of the perfect supercell, and band edges in the primitive cell, in our DFT code (170 atoms): 19 s on one H200.", "HSE06 electron–phonon couplings with the band edges in our DFT code (171 atoms): 171 s on one H100.", "DD-r²SCAN in our DFT code: both charges' relaxations, the points of both curves, and the searches for lower electronic states (171 atoms): 275 s on one H100.", "DD-r²SCAN relaxation of the perfect supercell, and band edges in the primitive cell, in our DFT code (170 atoms): 17 s on one H200.", "HISS in our DFT code: both charges' relaxations, the points of both curves, and the searches for lower electronic states (171 atoms): 292 s on one H100.", "HISS relaxation of the perfect supercell, and band edges in the primitive cell, in our DFT code (170 atoms): 51 s on one H200.", "r²SCAN in our DFT code: both charges' relaxations, the points of both curves, and the searches for lower electronic states (171 atoms): 1,130 s on 32 vCPUs (AMD EPYC 9755).", "r²SCAN relaxation of the perfect supercell, and band edges in the primitive cell, in our DFT code (170 atoms): 20 s on 32 vCPUs (AMD EPYC)."]}